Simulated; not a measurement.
{"material": "amorphous Hf₅₄Si₂₅Al₂₁ oxynitride with 30% N", "family": "amorphous high-κ oxides", "design": {"base": "Hf", "second": "Al", "second_percent": 21, "third": "Si", "third_percent": 25, "fourth": null, "fourth_percent": 0, "nitrogen": 30}, "nominal_atomic_percent": {"Al": 7.93, "Hf": 20.39, "N": 18.67, "O": 43.56, "Si": 9.44}, "method": "One cell of this glass, which learned potentials quenched from the melt and DFT then relaxed. One cell's values scatter about the glass's. Springs kept the hot anions from pairing. So fast a quench leaves more disorder than a real glass has, and the composition may really crystallise or unmix. VASP then calculated the cells in r²SCAN+rVV10 at one k-point, without spin. A learned potential proposes how the ions follow a strain or a field, and directions in which it slides are pinned. That can leave one cell's modulus a fifth too high. The moduli are Voigt's averages, an upper bound. Neighbours are counted within 1.32 times the cation's usual distance to its three nearest anions, and their means are over the cations. The mean bond length averages each kind of bond's median. The formation energy is from the elements' crystals and molecules, with no correction. The electrons' responses are plain r²SCAN's. The spectrum is of independent electrons on a finer mesh, with the empty bands raised by HSE06's shift. Tauc's line is fitted where α is 30,000 to 200,000 per cm, and no gap is given where it ends well below the cells' lowest transitions. The index is at 633 nm, from ε∞ in a finite field, with that spectrum's dispersion.", "check_against_measurements": {"summary": "Against measurements on dense films and bulk glasses of oxides and oxynitrides, this method's mean error, and its root-mean-square error in a change, were: density 1% low and 5% (45 cases); Young's modulus 18% low and 21% (29 cases); index 1% high and 3% (34 cases); dielectric constant κ 3% low and 37% (76 cases); Tauc gap 13% low and 23% (31 cases, and 1 with no value). Over amorphous materials of all sorts, they were 1% high and 2% for 50 bond lengths, and 1% high and 13% for 53 coordination numbers. No formation energy or thermal conductivity was compared.", "properties": {"density": {"bar": "met", "least_change_taken_as_resolved": "12%"}, "Young's modulus": {"bar": "missed, with an error in a change of 21% (23% among films), against a bar of 11% and 64% for predicting no change", "least_change_taken_as_resolved": "26%"}, "refractive index": {"bar": "missed, with an error in a change of 4.1% among films, against a bar of 3.5% and 19% for predicting no change", "least_change_taken_as_resolved": "7%"}, "dielectric constant κ": {"bar": "missed, with an error in a change of 37% (45% among films), against a bar of 15% and 90% for predicting no change", "least_change_taken_as_resolved": "57%"}, "Tauc gap": {"bar": "missed, with an error in a change of 23%, against a bar of 9% and 39% for predicting no change", "least_change_taken_as_resolved": "26%"}, "mean bond length": {"bar": "missed, with an error in a change of 2.7% among films, against a bar of 2% and 22% for predicting no change", "least_change_taken_as_resolved": "4%"}, "mean coordination number": {"bar": "missed, with an error in a change of 13% (15% among films), against a bar of 10% and 69% for predicting no change", "least_change_taken_as_resolved": "17%"}}}, "atoms_in_the_cell": {"Al": 8, "Hf": 20, "N": 18, "O": 43, "Si": 9}, "density_g_per_cm3": 7.025, "youngs_modulus_gpa": 148.295, "mean_coordination": 5.189, "mean_bond_length_angstrom": 1.989, "formation_energy_ev_per_atom": -2.796, "static_dielectric_constant": 16.038, "refractive_index": 2.095, "tauc_gap_ev": 4.141, "bulk_modulus_gpa": 103.791, "shear_modulus_gpa": 58.76, "electronic_dielectric_constant": 4.224, "hse06_gap_between_levels_at_gamma_ev": 4.173, "failures": [], "structure_from_the_learned_potential": {"cubic_cell_side_angstrom": 10.59, "positions_angstrom": {"Al": [[0.998, 4.052, 8.408], [9.041, 2.928, 6.985], [1.554, 3.283, 1.013], [7.982, 5.745, 4.433], [3.419, 8.043, 8.389], [10.086, 6.022, 6.322], [2.05, 0.059, 9.536], [1.218, 9.567, 1.695]], "Hf": [[3.717, 3.465, 8.945], [6.779, 4.225, 9.715], [3.006, 2.489, 5.902], [7.753, 0.116, 2.534], [3.907, 8.885, 1.058], [4.46, 1.527, 0.869], [4.2, 3.954, 3.309], [10.475, 3.391, 4.009], [6.179, 3.388, 6.424], [1.781, 6.354, 2.595], [4.639, 0.438, 8.564], [7.39, 3.335, 2.326], [2.651, 10.35, 4.223], [2.79, 5.563, 5.744], [6.713, 7.942, 10.426], [7.136, 10.341, 6.352], [10.07, 8.431, 3.813], [6.735, 6.397, 7.322], [0.218, 0.19, 6.541], [9.512, 5.422, 1.425]], "N": [[8.747, 4.575, 3.295], [0.692, 4.47, 2.159], [0.436, 1.777, 0.577], [6.366, 8.114, 6.327], [8.162, 4.07, 0.558], [2.471, 3.971, 7.362], [4.757, 10.292, 10.522], [6.706, 0.138, 4.407], [10.146, 10.087, 2.182], [8.172, 8.802, 9.204], [3.009, 6.906, 1.132], [3.998, 1.5, 4.25], [4.64, 7.682, 9.733], [6.068, 1.432, 2.189], [9.074, 9.633, 6.735], [3.11, 1.567, 9.576], [8.906, 1.841, 2.692], [3.256, 5.705, 3.791]], "O": [[7.115, 5.121, 5.834], [6.982, 6.256, 9.385], [10.139, 1.872, 5.91], [9.211, 6.918, 4.955], [1.819, 3.996, 9.965], [7.37, 10.035, 0.581], [5.648, 4.354, 2.114], [0.879, 1.695, 3.247], [0.705, 9.681, 4.94], [2.919, 10.438, 2.142], [3.183, 2.971, 1.713], [10.26, 2.859, 8.521], [5.736, 8.315, 1.846], [1.63, 8.459, 3.029], [4.356, 4.967, 10.178], [6.613, 6.559, 3.723], [8.063, 8.711, 3.19], [0.528, 0.483, 8.699], [4.943, 10.102, 6.727], [5.408, 4.763, 7.828], [10.551, 6.429, 10.512], [0.16, 8.162, 8.373], [1.065, 6.441, 5.602], [2.968, 9.708, 8.33], [3.766, 7.454, 6.743], [4.373, 4.037, 5.442], [10.322, 6.978, 2.533], [7.747, 6.953, 1.304], [7.753, 3.763, 8.033], [1.774, 3.688, 4.817], [5.502, 2.606, 10.026], [2.324, 6.783, 9.099], [4.652, 2.204, 7.357], [2.2, 0.676, 6.107], [6.266, 2.901, 4.316], [0.261, 5.605, 8.05], [8.803, 1.073, 9.706], [6.699, 0.259, 8.522], [9.721, 4.301, 5.968], [7.577, 1.856, 6.502], [1.864, 9.343, 0.112], [3.981, 8.964, 4.632], [8.768, 6.872, 7.402]], "Si": [[7.806, 10.407, 9.649], [0.623, 6.787, 9.136], [4.8, 8.612, 5.991], [10.306, 1.615, 9.638], [3.653, 6.39, 10.316], [5.667, 1.377, 3.895], [10.371, 1.194, 2.122], [9.155, 8.404, 7.901], [6.991, 7.598, 2.625]]}}, "structure_relaxed_by_dft": {"cubic_cell_side_angstrom": 10.558, "positions_angstrom": {"Al": [[0.993, 4.055, 8.382], [8.998, 2.93, 6.982], [1.555, 3.292, 1.018], [7.932, 5.717, 4.431], [3.423, 8.011, 8.349], [10.058, 6.006, 6.291], [2.036, 0.039, 9.491], [1.176, 9.513, 1.656]], "Hf": [[3.701, 3.442, 8.927], [6.729, 4.22, 9.717], [2.983, 2.485, 5.872], [7.758, 0.112, 2.534], [3.876, 8.839, 1.066], [4.422, 1.475, 0.881], [4.209, 3.925, 3.288], [10.417, 3.367, 4.013], [6.137, 3.379, 6.406], [1.779, 6.333, 2.624], [4.637, 0.432, 8.531], [7.381, 3.324, 2.31], [2.604, 10.334, 4.164], [2.783, 5.541, 5.733], [6.684, 7.938, 10.414], [7.114, 10.311, 6.334], [10.033, 8.393, 3.843], [6.707, 6.371, 7.319], [0.239, 0.183, 6.536], [9.482, 5.426, 1.417]], "N": [[8.723, 4.569, 3.284], [0.689, 4.463, 2.171], [0.434, 1.79, 0.6], [6.363, 8.078, 6.292], [8.162, 4.042, 0.548], [2.463, 3.967, 7.337], [4.777, 10.218, 10.489], [6.693, 0.142, 4.391], [10.097, 10.053, 2.185], [8.147, 8.776, 9.169], [2.999, 6.854, 1.145], [3.976, 1.518, 4.21], [4.613, 7.655, 9.721], [6.07, 1.416, 2.169], [9.05, 9.597, 6.683], [3.1, 1.539, 9.567], [8.91, 1.854, 2.733], [3.271, 5.676, 3.788]], "O": [[7.081, 5.098, 5.825], [6.956, 6.25, 9.383], [10.104, 1.856, 5.908], [9.156, 6.89, 4.946], [1.818, 3.997, 9.938], [7.378, 9.998, 0.591], [5.636, 4.34, 2.061], [0.912, 1.643, 3.282], [0.704, 9.645, 4.927], [2.931, 10.45, 2.081], [3.174, 2.963, 1.706], [10.22, 2.874, 8.509], [5.722, 8.304, 1.851], [1.671, 8.465, 2.999], [4.375, 4.94, 10.148], [6.566, 6.523, 3.714], [8.04, 8.686, 3.21], [0.517, 0.492, 8.681], [4.94, 10.064, 6.699], [5.371, 4.766, 7.803], [10.52, 6.421, 10.469], [0.171, 8.163, 8.334], [1.055, 6.458, 5.528], [2.958, 9.671, 8.288], [3.76, 7.429, 6.698], [4.348, 4.03, 5.426], [10.299, 6.975, 2.539], [7.735, 6.937, 1.317], [7.706, 3.772, 8.021], [1.746, 3.688, 4.814], [5.477, 2.571, 9.985], [2.324, 6.755, 9.068], [4.62, 2.192, 7.334], [2.202, 0.662, 6.077], [6.229, 2.903, 4.296], [0.276, 5.608, 7.998], [8.772, 1.087, 9.685], [6.692, 0.265, 8.482], [9.684, 4.284, 5.945], [7.554, 1.86, 6.487], [1.848, 9.291, 0.092], [3.971, 8.969, 4.586], [8.747, 6.84, 7.383]], "Si": [[7.789, 10.379, 9.617], [0.632, 6.784, 9.093], [4.797, 8.582, 5.936], [10.275, 1.632, 9.63], [3.641, 6.352, 10.288], [5.646, 1.37, 3.866], [10.361, 1.185, 2.145], [9.125, 8.379, 7.864], [6.963, 7.579, 2.635]]}}, "run_times": ["melt and quench on the learned potential PET-MAD-S 1.6, 6 runs (98 to 103 atoms): 5,179 to 8,609 s each on 4 vCPUs (AMD EPYC).", "r²SCAN+rVV10 relaxation in VASP, 6 runs (98 to 103 atoms): 268 to 885 s each on 16 vCPUs (AMD EPYC, Intel Xeon).", "r²SCAN response to a field in VASP, 4 runs (98 to 103 atoms): 698 to 1,899 s each on 16 vCPUs (AMD EPYC, Intel Xeon).", "r²SCAN+rVV10 force constants in VASP, 4 runs (98 to 103 atoms): 442 to 910 s each on 16 vCPUs (Intel Xeon).", "r²SCAN+rVV10 elastic constants in VASP, 6 runs (98 to 103 atoms): 672 to 1,447 s each on 16 vCPUs (AMD EPYC, Intel Xeon).", "HSE06 levels in VASP, 4 runs (98 to 103 atoms): 127 to 196 s each on 16 vCPUs (AMD EPYC, Intel Xeon).", "r²SCAN optical spectrum in VASP, 4 runs (98 to 103 atoms): 442 to 568 s each on 16 vCPUs (AMD EPYC, Intel Xeon)."]}